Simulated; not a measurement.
{"formula": "GaAsO4", "space_group": "P3_121", "property": "relaxed structure and ground state", "method": {"name": "MS2", "program": "VASP 6.6.1", "in_general": "The crystal is relaxed with density functional theory in VASP, a plane-wave PAW code, using MS2, a meta-GGA functional, with spin. DFT starts from a learned potential's guess (PET-MAD or PET-OMat) where that lies near the starting structure, and from the starting structure too where the guess goes far. A few collinear magnetic orders are tried wherever a moment survives, and the relaxation keeps the starting symmetry unless such an order lowers it. All this is at 0 K, for perfectly ordered crystals, without zero-point energy, spin–orbit coupling, a Hubbard U or long-range dispersion forces. VASP gives the energies, forces and stresses, and our own optimiser moves the atoms and the cell, with the stress corrected for the finite cutoff. In our tests, runs on one structure settled in states up to 0.17 eV per atom apart, and volumes were up to 8% too small."}, "values": {"volume_Å3_per_atom": 13.77, "density_g_per_cm3": 4.19, "formation_energy_eV_per_atom": -1.588, "band_gap_eV": 3.83, "least_direct_gap_eV": 3.91, "magnetic_order": "none"}, "structure": {"cell": {"a": 4.997, "c": 11.46}, "sites": [["Ga", "3a", 0.4521, 0, "1/3"], ["As", "3b", 0.4508, 0, "5/6"], ["O", "6c", 0.0773, 0.6822, 0.2838], ["O", "6c", 0.1015, 0.7041, 0.7959]], "relaxed_in": "MS2", "starting_structure": "a measured one from the Crystallography Open Database", "before_relaxation": {"space_group": "P3_121", "cell": {"a": 4.993, "c": 11.366}, "sites": [["Ga", "3a", 0.4504, 0, "1/3"], ["As", "3b", 0.4499, 0, "5/6"], ["O", "6c", 0.091, 0.6915, 0.2859], ["O", "6c", 0.0955, 0.6965, 0.7912]]}}, "measured": ["Measured at 293 K: a = 4.993 Å and c = 11.366 Å (Revue de Chimie Minerale 20, 338, 1983; COD 1518033). The relaxed volume is 1.0% larger. In the measured cell, the relaxed fractional coordinates put every atom within 0.07 Å of its measured place. One Ga atom's 4 nearest O in the measured crystal lie at a mean of 1.77 Å, and in the relaxed one the same atoms lie at a mean of 1.84 Å. Either the calculation or the measurement may be at fault, since published coordinates are often much less sure than the cell."], "notes_on_the_results": {"notes": ["Relaxed GaAsO₄: space group P3_121, 18 atoms in the primitive cell, 13.77 Å³ per atom, 4.19 g/cm³", "Neighbours: Ga has 4 O at 1.84 Å [GaO₄ tetrahedron, angles 105 to 114°]. As has 4 O (2 at 1.68 and 2 at 1.69 Å) [AsO₄ tetrahedron, angles 107 to 113°]. O1 has 1 As at 1.69 Å and 1 Ga at 1.84 Å (As–O–Ga 129°). O2 has 1 As at 1.68 Å and 1 Ga at 1.84 Å (As–O–Ga 128°).", "Formation energy: −1.588 eV per atom, from α-Ga (space group Cmce), grey As (space group R-3m) and O₂ molecules.", "Magnetism: no moments survive from a start with parallel spins.", "Band gap (MS2): 3.83 eV, indirect, from M to Γ. The least direct gap is 3.91 eV, at Γ."]}, "run_times": {"this_calculation": ["VASP, MS2 single point (18 atoms, 36 k-points, spin-polarised, light settings): 5.7 min on 4 vCPUs (AMD EPYC).", "VASP, MS2 single point (18 atoms, 108 k-points): 2.8 min on 16 vCPUs (Intel Xeon).", "The learned potential PET-OMat, finite-difference Hessian to precondition DFT's relaxation (18 atoms): 10 s on 4 vCPUs (AMD EPYC).", "VASP, MS2 relaxation (18 atoms, 36 k-points, 3 steps): 5.5 min on 16 vCPUs (Intel Xeon).", "VASP, MS2 single point with band energies, 2 runs (18 atoms, 50 k-points): 4.0 min (bands at 23 k-points) and 9.8 min (bands at 74 k-points) on 16 vCPUs (AMD EPYC).", "Together these used 6.3 vCPU-hours."]}}